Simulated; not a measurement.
{"formula": "C4H3N3O4", "space_group": "P2_1/c", "property": "effective masses", "method": {"name": "r²SCAN+rVV10 without spin–orbit coupling or phonons, as the bare bands' conductivity masses, averaged over each edge's carriers at 300 K", "program": "The DFT code and BoltzTraP2 26.3.1"}, "notes": ["A carrier's mass is the harmonic mean over directions.", "The distance to the next band is the least at one k-point, among the states within 0.1 eV of the edge.", "Coordinates of k are in the reciprocal axes of the conventional cell.", "The remaining notes are on the crystal's structure and ground state.", "In a crystal of molecules, the gap in r²SCAN+rVV10 was typically 35 to 45% narrower than by G₀W₀ in our tests."], "structure": {"cell": {"a": 5.792, "b": 9.402, "c": 10.56, "beta": 110.13}, "sites": [["C", "4e", -0.0045, 0.0245, 0.19], ["C", "4e", 0.2338, 0.1022, 0.4217], ["C", "4e", 0.3674, 0.1549, 0.2314], ["C", "4e", 0.407, 0.1644, 0.3665], ["H", "4e", 0.0841, 0.0129, 0.6377], ["H", "4e", 0.1555, 0.0774, 0.0476], ["H", "4e", 0.4941, 0.2007, 0.1877], ["O", "4e", 0.1796, 0.0404, 0.8875], ["O", "4e", 0.2476, 0.1003, 0.5404], ["O", "4e", 0.2456, 0.707, 0.6077], ["O", "4e", 0.3107, 0.7227, 0.9277], ["N", "4e", 0.0339, 0.0394, 0.3243], ["N", "4e", 0.1714, 0.0886, 0.1477], ["N", "4e", 0.3713, 0.7315, 0.0513]], "relaxed_in": "r²SCAN+rVV10", "starting_structure": "a measured one from the Crystallography Open Database"}, "values": {"electron_mass_mₑ": 9.9, "electron_masses_by_direction_mₑ": {"at 3° from a": 6.0, "along b": 9.2, "at 3° from the normal to the ab plane": 36}, "electron_density_of_states_mass_mₑ": 9.0, "effective_density_of_conduction_states_at_300_K_per_cm3": 6.8e+20, "conduction_bottom_at": "zone-boundary point k = (0.5, 0, 0)", "distance_to_the_next_conduction_band_eV": 0.0, "hole_mass_mₑ": 3.9, "hole_masses_by_direction_mₑ": {"along b": 2.6, "at 3° from the normal to the bc plane": 3.2, "at 3° from c": 12}, "hole_density_of_states_mass_mₑ": 4.6, "effective_density_of_valence_states_at_300_K_per_cm3": 2.5e+20, "valence_top_at": "Γ", "distance_to_the_next_valence_band_eV": 0.0}, "ground_state": {"method": "r²SCAN+rVV10", "program": "dft", "energy_above_hull_meV_per_atom": 334, "magnetic_order": "none"}, "notes_on_the_results": {"notes": ["The remaining notes are on the crystal's structure and ground state.", "Its volume ends 6% smaller than in the measured structure from which it began. The calculation leaves out thermal and zero-point expansion."], "on_the_method": {"known_error": "We have no test on crystals of molecules or on bands as narrow as its electrons' and holes', whose masses depend strongly on the functional, and whose real carriers often hop as small polarons."}}, "run_times": {"this_property": ["r²SCAN+rVV10 single point with band energies, 6 runs (56 atoms, 20 k-points): from 8 s (bands at 1 k-point) to 3.1 min (bands at 320 k-points) on 16 vCPUs (Intel Xeon), summing to 6.2 min.", "BoltzTraP2, band interpolation and Boltzmann transport (56 atoms, 10 bands, 372 irreducible k-points): 7 s on 4 vCPUs (AMD EPYC).", "Together these used 1.7 vCPU-hours."]}}